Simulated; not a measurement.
{"formula": "RbCe(SO4)2·H2O", "space_group": "P2_1/c", "property": "refractive index and optical absorption", "method": {"name": "r²SCAN+U by independent particles, moved to HSE06's gap, without excitons, local fields, phonons or spin–orbit coupling", "program": "dft", "known_error": "We have no test on magnets, and in our tests on 54 other crystals with direct gaps over 1.2 eV, it missed the refractive index measured below the gap by 3% on average."}, "notes": ["Spin–orbit coupling, which is left out, splits a partly filled f shell, and may change the gap and this spectrum markedly.", "The onsets share the error of HSE06's gap. We have no test on such magnets, and in our tests on 44 magnetic insulators of 3d metals HSE06 missed the measured gap by 0.7 eV on average.", "Coordinates of k are in the reciprocal axes of the conventional cell.", "The remaining notes are on the crystal's structure and ground state.", "In our tests on UO₂, CeO₂ and CeF₃, the gap in r²SCAN+U was about 1 to 3 eV too narrow (against the measured gaps in Chen and Kaltsoyannis, J. Phys. Chem. C 126, 11426, 2022; Lukens et al., Chemical Science, 2023; and Itoh et al., Journal of Luminescence, 2009).", "r²SCAN+U can choose the wrong magnetic order, or give one to a crystal that really has none."], "caution": "Some of these results are doubtful; see the notes after them.", "structure": {"cell": {"a": 10.279, "b": 8.631, "c": 10.451, "beta": 118.59}, "sites": [["Rb", "4e", 0.2154, 0.1853, 0.189], ["Ce", "4e", 0.2658, 0.6595, 0.0343], ["H", "4e", 0.2761, 0.5178, 0.4232], ["H", "4e", 0.4023, 0.4951, 0.5825], ["S", "4e", 0.0516, 0.6318, 0.1769], ["S", "4e", 0.4792, 0.6862, 0.8905], ["O", "4e", 0.0546, 0.7447, 0.0709], ["O", "4e", 0.0692, 0.7112, 0.3089], ["O", "4e", 0.0918, 0.0496, 0.3897], ["O", "4e", 0.1779, 0.5239, 0.2141], ["O", "4e", 0.3051, 0.5415, 0.5248], ["O", "4e", 0.3317, 0.6107, 0.8305], ["O", "4e", 0.4084, 0.0795, 0.6086], ["O", "4e", 0.4684, 0.68, 0.2963], ["O", "4e", 0.4807, 0.2389, 0.4609]], "relaxed_in": "r²SCAN+U (U = 1 eV on Ce)", "starting_structure": "a measured one from the Crystallography Open Database"}, "values": {"refractive_index_at_long_wavelengths": 1.56, "electronic_permittivity": 2.44, "refractive_index_at_589_nm": 1.57, "refractive_index_at_589_nm_by_polarisation": {"along b": 1.55, "at 49° from c": 1.57, "at 20° from a": 1.58}, "birefringence_at_long_wavelengths": 0.03, "birefringence_at_589_nm": 0.031, "abbe_number": 90, "onset_of_direct_absorption_at_1_per_μm_eV": 7.06, "onset_above_band_gap_eV": 2.26, "onset_of_direct_absorption_at_10_per_μm_eV": 8.06, "direct_absorption_at_589_nm_per_μm": 0, "efficiency_of_an_ideal_solar_cell_0.5_μm_thick_by_direct_absorption_percent": 0.0}, "ground_state": {"method": "r²SCAN+U", "program": "dft", "energy_above_hull_meV_per_atom": 0, "magnetic_order": "ferromagnetic", "kind_of_order_is_decided_in_this_method": false}, "notes_on_the_results": {"notes": ["Every transition is moved up by 2.78 eV, which makes the least direct gap 4.81 eV, as in HSE06. That is also its band gap, to within 0.02 eV.", "The transition across r²SCAN+U's least direct gap, at the zone-boundary point k = (0.5, 0, 0), is forbidden or nearly so: its Kane energy 2|p|²/m is under 0.01 eV. No transition at that point up to 3.0 eV higher has a mean Kane energy of 1 eV.", "Direct absorption that is under 1 per μm, but can still matter in a thick piece, begins at the least direct gap of 4.81 eV.", "The polarisations' onsets lie close together: their spread, from where one reaches 1 per μm to where all do, is 0.04 eV.", "Up to 12 eV, the mean ε₂, smoothed by 0.1 eV, has peaks of 0.30 at 7.3 eV, 0.51 at 8.2 eV and 1.8 at 10.6 eV.", "The shift exceeds the gap that it corrects, so the strength of the absorption near the edge is uncertain. Where that absorption is strong, the index is uncertain too, even at long wavelengths. In a magnet one shift for all transitions is crude, and those within an ion's own shell, which colour many such crystals, are missing. r²SCAN+U misplaces the f levels of Ce, so the transitions from or to them are unreliable.", "The remaining notes are on the crystal's structure and ground state.", "The magnetic order is undecided, since the lowest states are too close to rank with confidence."]}, "run_times": {"this_property": ["HSE06 single point with band energies (60 atoms, 8 k-points, bands at 4 k-points, spin-polarised): 17 min on 32 vCPUs (AMD EPYC).", "r²SCAN+U single point with independent-particle optics, 2 runs (60 atoms, 60 k-points, spin-polarised): 8.2 min (1 k-point for the optics, 132 empty bands) and 48 min (223 empty bands, k·p interpolation between the k-points) on 16 vCPUs (AMD EPYC).", "Together these used 24 vCPU-hours."]}}